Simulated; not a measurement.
{"property": "binding energies and charge levels of a defect pair", "host": "monoclinic HfO₂", "formula": "HfO2", "space_group": "P2_1/c", "defect": "La on a site of Hf next to an interstitial H", "symbol": "La_Hf–H_i", "method": "The defects' values and the gaps are calculated by DFT, and not measured. The main ones are the hybrid HSE06's, with PBE0's and r²SCAN's beside them where those were obtained. The program is the DFT code, a plane-wave PAW code, at 420 eV, with one mean-value k-point in each supercell. In every functional the cell is held at r²SCAN's lattice, and the host's sites and the distances between them are r²SCAN's. At each charge r²SCAN relaxed many starts in the small cell (sites, bonds made or broken, spins and random moves), and the best of those in the main cell. HSE06 then relaxed the best few at the charges that might be stable, with further starts where a carrier might settle on one atom. PBE0, whose gap is wider, relaxed HSE06's lowest states again. Charged cells have Kumagai and Oba's correction (Phys. Rev. B 89, 195205), by our own code, with the static permittivity. Band edges are the perfect crystal's in the same functional, a hybrid's from a coarse mesh plus r²SCAN's change to a fine one, and they aren't shifted to the measured gap. As a check of the size, r²SCAN's lowest structures were relaxed again in the large cell. There is no spin–orbit coupling, dispersion term or vibrational energy. Each run's spin is collinear and fixed. Open shells with no net spin were tried only on dangling bonds in a covalent crystal, or where some moments had turned over by themselves. Holes on separate anions were mostly tried only with parallel spins, so their net spin is undecided.", "known_error": "Against 60 measured levels of pairs, most of them in Si and none a deep one in an oxide, this method's HSE06 missed by 0.09 eV on average and by at most 0.42, so close levels or spins may be in the wrong order, and 14 of the 60 came out metastable or at or beyond a band's edge. Against 18 measured binding energies HSE06 missed by 0.21 eV on average and by at most 0.74, nearly always binding too strongly. Other functionals' values weren't checked against measurements. Levels in wide-gap oxides and nitrides are probably less sure, since they move with the share of exact exchange. The large cell moved about 95% of r²SCAN's levels and bindings by 0.09 eV or less, though it tends to move a layered host's further. Searching 61 defects again, with three times the random moves, found a lower state in HSE06 for 5 of them, by 0.2 to 0.5 eV, and at 7 of 183 stable charges.", "definitions": "The two parts are nearest neighbours of their kinds of site, and an interstitial lies beside its partner or on an atom beside it. A binding energy is the separate parts' energy less the pair's, so it's positive where they attract. At a fixed charge the parts share it in the cheapest way that their counted states allow, which may leave a hole (h⁺) or an electron (e⁻) to the crystal. At a given Fermi level each has its own stable charge, and electrons come and go at that level. A neutral defect is the lowest of its neutral state and its charged ones with their carriers given to the crystal, at the band's edge or self-trapped. Each charge has the lowest sites, shape and spin that were found for it, so a level may join states on unlike sites. Levels are thermodynamic. Stable charges, structures and unlabelled values are HSE06's. A level at or just beyond an edge is of a localised state, and may lie inside the real gap, above all where HSE06's is too narrow. Another functional's values are for the same charges, from its own valence band, and may lie outside its own gap. They're left out where no such state was obtained in it, or its lowest isn't counted. A state isn't counted if a carrier has over 30% of its weight spread on the far half of the atoms, so shallow, hydrogen-like levels are missing, and such a donor or acceptor shows as charged across the gap. Nor is one in which the host breaks down at an extreme charge, by joining its anions with more holes than the parts bring or by further atoms leaving their sites, though most that have a milder charge's shape do count, as do most pairs with v_O at +2. Such states weren't searched in full. A state's energy is its cell's less the perfect cell's, with its electrons exchanged at the valence band's top and no reservoir for its atoms. Its nearest atoms are in Å from its middle. An atom's moment is the spin in its share of the cell, which can be a neighbour's dangling bond's. A small v is a vacancy.", "notes_with_values_in_HSE06_unless_they_name_another_method": ["Some of these results are doubtful; see the notes after them."], "band_gap_eV": {"HSE06": 5.69, "PBE0": 6.45, "r2SCAN": 4.59}, "binding_energies": {"at_fixed_charge": [{"reaction": "La_Hf(+1) + H_i(+1) → La_Hf–H_i(+2)", "binding_eV": {"HSE06": 0.1, "PBE0": 0.11}}, {"reaction": "La_Hf(0) + H_i(+1) → La_Hf–H_i(+1)", "binding_eV": {"HSE06": 0.2, "PBE0": 0.2, "r2SCAN": 0.2, "r2SCAN_in_the_large_cell": 0.21}}, {"reaction": "La_Hf(-1) + H_i(+1) → La_Hf–H_i(0)", "binding_eV": {"HSE06": 0.43, "PBE0": 0.43, "r2SCAN": 0.41, "r2SCAN_in_the_large_cell": 0.43}}, {"reaction": "La_Hf(-1) + H_i(-1) → La_Hf–H_i(-2)", "binding_eV": {"HSE06": 0.17, "PBE0": 0.18, "r2SCAN": 0.21, "r2SCAN_in_the_large_cell": 0.19}}], "by_fermi_level_in_HSE06": [{"fermi_level": "the host's own trapped hole's", "reaction": "La_Hf(+2) + H_i(+1) + e⁻ → La_Hf–H_i(+2)", "binding_eV": {"HSE06": 0.0}}, {"fermi_level": "mid-gap", "reaction": "La_Hf(-1) + H_i(+1) → La_Hf–H_i(0)", "binding_eV": {"HSE06": 0.43}}, {"fermi_level": "the conduction band's bottom", "reaction": "La_Hf(-1) + H_i(-1) → La_Hf–H_i(-2)", "binding_eV": {"HSE06": 0.17}}], "between_neutral_defects_in_HSE06": {"binding_eV": {"HSE06": 5.13}, "with_their_carriers_in_the_crystal": []}}, "stable_charges_in_HSE06": [2, 1, 0, -2], "charge_transition_levels": [{"transition": "(+2/+1)", "above_valence_band_eV": {"HSE06": 0.25, "PBE0": 0.63}, "below_conduction_band_in_HSE06_eV": 5.44}, {"transition": "(+1/0)", "above_valence_band_eV": {"HSE06": 0.51, "PBE0": 0.89, "r2SCAN": -0.07, "r2SCAN_in_the_large_cell": -0.05}, "below_conduction_band_in_HSE06_eV": 5.18}, {"transition": "(0/-2)", "above_valence_band_eV": {"HSE06": 4.18, "PBE0": 4.57, "r2SCAN": 3.35, "r2SCAN_in_the_large_cell": 3.36}, "below_conduction_band_in_HSE06_eV": 1.51}], "levels_of_metastable_charges_between": [{"transition": "(0/-1)", "above_valence_band_eV": {"HSE06": 5.57, "r2SCAN": 4.72}, "below_conduction_band_in_HSE06_eV": 0.12}, {"transition": "(-1/-2)", "above_valence_band_eV": {"HSE06": 2.8, "r2SCAN": 1.98}, "below_conduction_band_in_HSE06_eV": 2.89}], "parts_alone": {"La_Hf": {"stable_charges_in_HSE06": [2, 1, 0, -1], "charge_transition_levels": [{"transition": "(+2/+1)", "above_valence_band_eV": {"HSE06": 0.21, "PBE0": 0.59}, "below_conduction_band_in_HSE06_eV": 5.48}, {"transition": "(+1/0)", "above_valence_band_eV": {"HSE06": 0.35, "PBE0": 0.73}, "below_conduction_band_in_HSE06_eV": 5.34}, {"transition": "(0/-1)", "above_valence_band_eV": {"HSE06": 0.74, "PBE0": 1.12, "r2SCAN": 0.15, "r2SCAN_in_the_large_cell": 0.17}, "below_conduction_band_in_HSE06_eV": 4.95}]}, "H_i": {"stable_charges_in_HSE06": [1, -1], "charge_transition_levels": [{"transition": "(+1/-1)", "above_valence_band_eV": {"HSE06": 4.05, "PBE0": 4.44, "r2SCAN": 3.25, "r2SCAN_in_the_large_cell": 3.24}, "below_conduction_band_in_HSE06_eV": 1.63}], "levels_of_metastable_charges_between": [{"transition": "(+1/0)", "above_valence_band_eV": {"HSE06": 5.44, "r2SCAN": 4.51}, "below_conduction_band_in_HSE06_eV": 0.25}, {"transition": "(0/-1)", "above_valence_band_eV": {"HSE06": 2.67, "r2SCAN": 1.98}, "below_conduction_band_in_HSE06_eV": 3.02}]}}, "states": [{"method": "HSE06", "charge": 2, "stable_for_fermi_levels_eV": [0.0, 0.25], "net_spin_μB": 2, "structure": "One La lies on a 7-fold site of Hf, with 7 O at 2.33 to 2.44 Å and 1 H at 2.85 Å. One H lies between the sites, with 1 O at 0.97 Å. Those two atoms are 2.85 Å apart. Its largest moments, in μB, are 0.80 on O, 0.48 on O and 0.45 on O.", "energy_eV": {"HSE06": 9452.564}, "of_which_Kumagai_Oba_correction_eV": 0.333, "nearest_atoms": ["La -0.34 -1.39 0.02", "H 0.34 1.39 -0.02", "O 0.72 0.64 -0.52", "O 1.29 2.93 0.38", "O -1.06 2.55 -1.34", "O 1.80 -2.22 0.44", "O -1.34 -2.81 -1.53", "Hf 2.65 1.50 -0.34", "O -1.63 -2.87 1.32", "O 0.38 -0.51 2.11", "O -2.04 -0.03 1.11", "O -1.53 -0.06 -1.65", "O -1.47 2.45 1.27", "Hf 0.02 1.08 -2.60", "O 1.78 2.09 -2.25", "Hf -0.44 4.03 0.08", "O -3.58 -3.00 -2.24", "O 3.64 -2.66 1.32"], "next_state_found": {"method": "HSE06", "higher_by_eV": {"HSE06": 0.17}, "net_spin_μB": 2, "structure": "One La lies on a 7-fold site of Hf, with 7 O at 2.25 to 2.49 Å and 1 H at 2.86 Å. One H lies between the sites, with 1 O at 0.97 Å. Those two atoms are 2.86 Å apart. Its largest moments, in μB, are 0.64 on O, 0.48 on O, 0.45 on O and 0.29 on O."}}, {"method": "HSE06", "charge": 1, "stable_for_fermi_levels_eV": [0.25, 0.51], "net_spin_μB": 1, "structure": "One La lies on a 7-fold site of Hf, with 7 O at 2.28 to 2.45 Å and 1 H at 2.85 Å. One H lies between the sites, with 1 O at 0.97 Å. Those two atoms are 2.85 Å apart. Its largest moments, in μB, are 0.49 on O and 0.45 on O.", "energy_eV": {"HSE06": 9452.81}, "of_which_Kumagai_Oba_correction_eV": 0.088, "nearest_atoms": ["La -0.34 -1.38 0.04", "H 0.34 1.38 -0.04", "O 0.71 0.63 -0.53", "O 1.30 2.90 0.35", "O -1.06 2.52 -1.34", "O -1.23 -2.82 -1.48", "Hf 2.65 1.48 -0.36", "O 1.79 -2.25 0.44", "O -1.63 -2.88 1.32", "O 0.38 -0.53 2.13", "O -2.04 -0.05 1.13", "O -1.56 -0.10 -1.65", "O -1.47 2.43 1.27", "Hf -0.01 1.03 -2.61", "O 1.78 2.05 -2.27", "Hf -0.44 4.01 0.09", "O 3.64 -2.68 1.32"], "next_state_found": {"method": "HSE06", "higher_by_eV": {"HSE06": 0.09}, "net_spin_μB": 1, "structure": "One La lies on a 7-fold site of Hf, with 7 O at 2.23 to 2.48 Å and 1 H at 2.79 Å. One H lies between the sites, with 1 O at 0.97 Å. Those two atoms are 2.79 Å apart. Its largest moments, in μB, are 0.49 on O and 0.46 on O."}}, {"method": "HSE06", "charge": 0, "stable_for_fermi_levels_eV": [0.51, 4.18], "net_spin_μB": 0, "structure": "One La lies on a 7-fold site of Hf, with 7 O at 2.24 to 2.49 Å and 1 H at 2.79 Å. One H lies between the sites, with 1 O at 0.97 Å. Those two atoms are 2.79 Å apart.", "energy_eV": {"HSE06": 9453.318}, "of_which_Kumagai_Oba_correction_eV": 0, "nearest_atoms": ["La -0.16 -0.09 -1.38", "H 0.16 0.09 1.38", "O 0.51 -0.70 0.94", "O 1.06 1.71 1.61", "O 1.77 0.94 -0.90", "O 0.97 -1.92 -2.01", "O -1.01 1.43 -2.86", "Hf 2.46 0.31 0.92", "O -1.43 -1.31 -3.04", "O -1.42 1.47 -0.03", "O -1.84 -1.40 -0.19", "O -1.72 1.26 2.54", "O 0.02 -1.77 3.30", "Hf -0.74 -2.43 1.38", "Hf -0.67 2.87 1.33", "Hf -1.11 -0.20 3.98", "O -2.25 -1.23 2.35", "O 0.63 0.87 4.20"], "next_state_found": {"method": "HSE06", "higher_by_eV": {"HSE06": 0.05}, "net_spin_μB": 0, "structure": "One La lies on a 7-fold site of Hf, with 7 O at 2.22 to 2.44 Å and 1 H at 2.87 Å. One H lies between the sites, with 1 O at 0.97 Å. Those two atoms are 2.87 Å apart."}}, {"method": "HSE06", "charge": -1, "stable_for_fermi_levels_eV": null, "net_spin_μB": 1, "structure": "One La lies on a 7-fold site of Hf, with 7 O at 2.24 to 2.48 Å and 1 H at 2.82 Å. One H lies between the sites, with 1 O at 0.98 Å. Those two atoms are 2.82 Å apart. Its largest moments, in μB, are 0.31 on Hf.", "energy_eV": {"HSE06": 9458.885}, "of_which_Kumagai_Oba_correction_eV": 0.062}, {"method": "HSE06", "charge": -2, "stable_for_fermi_levels_eV": [4.18, 5.69], "net_spin_μB": 0, "structure": "One La lies on a 7-fold site of Hf, with 7 O at 2.24 to 2.49 Å and 1 H at 2.58 Å. One H lies between the sites, with 2 Hf at 2.05 to 2.10 Å and 4 O at 2.25 to 2.31 Å. Those two atoms are 2.58 Å apart.", "energy_eV": {"HSE06": 9461.68}, "of_which_Kumagai_Oba_correction_eV": 0.312, "nearest_atoms": ["La 1.19 0.20 -0.46", "H -1.19 -0.20 0.46", "Hf -1.90 -0.13 2.38", "Hf -1.51 -2.22 -0.05", "O 0.21 2.11 0.20", "O -0.84 -1.84 1.95", "O -0.24 -1.35 -1.31", "O -2.68 1.42 1.10", "O -3.22 -1.20 0.90", "O 2.12 -1.33 1.03", "O 0.52 1.00 -2.58", "O 2.57 1.42 1.22", "O 3.00 1.48 -1.60", "O 2.60 -1.35 -1.80", "O -0.17 0.91 2.71", "O -2.14 1.42 -1.51", "Hf -3.72 0.31 -0.53", "O -2.73 -1.19 -1.74"], "next_state_found": {"method": "HSE06", "higher_by_eV": {"HSE06": 0.25}, "net_spin_μB": 0, "structure": "One La lies on a 7-fold site of Hf, with 7 O at 2.24 to 2.44 Å. One H lies between the sites, with 2 Hf at 1.98 to 2.07 Å and 4 O at 2.16 to 2.26 Å. Those two atoms are 2.99 Å apart."}}, {"method": "HSE06", "charge": -3, "stable_for_fermi_levels_eV": null, "net_spin_μB": 1, "structure": "One La lies on a 7-fold site of Hf, with 7 O at 2.29 to 2.51 Å and 1 H at 2.49 Å. One H lies between the sites, with 2 Hf at 2.10 to 2.25 Å, 5 O at 2.29 to 2.50 Å and 1 La at 2.49 Å. Those two atoms are 2.49 Å apart. Of the host's other atoms, these have drawn together: Hf–O from 3.57 to 2.72 Å. Its largest moments, in μB, are 0.23 on Hf and 0.20 on Hf.", "energy_eV": {"HSE06": 9468.033}, "of_which_Kumagai_Oba_correction_eV": 0.674}, {"method": "HSE06", "charge": -4, "stable_for_fermi_levels_eV": null, "net_spin_μB": 0, "structure": "One La lies on a 7-fold site of Hf, with 8 O at 2.29 to 3.26 Å and 1 H at 2.46 Å. One H lies between the sites, with 2 Hf at 2.06 to 2.28 Å, 4 O at 2.32 to 2.45 Å and 1 La at 2.46 Å. Those two atoms are 2.46 Å apart. Of the host's other atoms, these have drawn together: Hf–O from 3.57 to 2.68 Å.", "energy_eV": {"HSE06": 9474.069}, "of_which_Kumagai_Oba_correction_eV": 1.199}], "search": {"charges_tried": [-4, -3, -2, -1, 0, 1, 2], "r2SCAN_relaxations_in_the_small_cell": 428, "r2SCAN_relaxations_in_the_main_cell": 40, "HSE06_relaxations": 28}, "host_crystal": {"lattice": "relaxed in r²SCAN", "primitive_cell_Å": ["5.1140 0.0000 -0.0063", "0.0000 5.1815 0.0000", "-0.8642 0.0000 5.2243"], "atoms_Å": ["Hf 0.8923 0.2168 1.5230", "Hf 3.3574 4.9648 3.6950", "Hf 3.7896 2.8075 1.0828", "Hf 0.4602 2.3740 4.1351", "O -0.1845 3.8465 2.7241", "O 4.4343 1.3350 2.4938", "O 4.0022 1.2557 5.1060", "O 0.2476 3.9258 0.1120", "O 1.6318 0.8613 3.4243", "O 2.6180 4.3202 1.7937", "O 2.1859 3.4521 4.4058", "O 2.0639 1.7294 0.8121"], "static_permittivity_in_r2SCAN_xx_yy_zz": [19.8, 18.3, 15.0], "supercells": {"small": {"atoms": 96, "nearest_image_Å": 10.6}, "main": {"atoms": 144, "nearest_image_Å": 12.4, "matrix": [[-1, 2, -1], [1, 2, 1], [2, -1, -1]], "k_point": [0.23, -0.23, -0.208]}, "large": {"atoms": 288, "nearest_image_Å": 15.9}}}, "notes_on_the_results": {"notes_with_values_in_HSE06_unless_they_name_another_method": ["La_Hf–H_i(+2) has a state in which atoms of the host have joined or left their sites to take the further holes, which isn't counted. It would lie under the less positive charges for a Fermi level below 0.53 eV. The state that is given lies 0.31 eV above it.", "La_Hf(+1) has a state in which atoms of the host have joined or left their sites to take the further holes, which isn't counted. It would lie under the less positive charges for a Fermi level below 0.79 eV. The state that is given lies 0.49 eV above it.", "La_Hf(+2) has a state in which atoms of the host have joined or left their sites to take the further holes, which isn't counted. It would lie under the less positive charges for a Fermi level below 0.55 eV. The state that is given lies 0.54 eV above it.", "In HSE06 the host traps a hole by itself, 0.10 eV from the band's edge, so a further one that a defect holds no more than 0.05 eV deeper isn't counted."]}, "run_times": ["search of many r²SCAN relaxations, four at a time, in the small cell, 10 runs (96 to 97 atoms): 2,140 to 4,031 s each on 16 vCPUs (AMD EPYC).", "r²SCAN relaxation, in the main cell, 41 runs: 79 to 429 s each on 8 vCPUs (AMD EPYC).", "HSE06 band edges, in the primitive cell (12 atoms): 17 s on 32 vCPUs (AMD EPYC).", "r²SCAN band edges, in the primitive cell, 2 runs (12 atoms): 8 to 42 s each on 32 vCPUs (AMD EPYC).", "HSE06 relaxation, in the main cell, 29 runs: 7 to 48 s each on one H100.", "r²SCAN relaxation, in the large cell: 94 s on 32 vCPUs (AMD EPYC).", "r²SCAN relaxation, in the large cell, 3 runs: 7 to 16 s each on one H100.", "PBE0 relaxation, in the main cell, 5 runs: 6 to 19 s each on one H100.", "PBE0 band edges, in the primitive cell (12 atoms): 15 s on 32 vCPUs (AMD EPYC)."]}